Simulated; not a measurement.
{"formula": "Mn3Sn", "space_group": "P6_3/mmc", "property": "the elastic constants, and the bulk, shear and Young's moduli, in HSE06+D3", "method": {"name": "small strains in HSE06, starting from the crystal as relaxed in HSE06+D3", "program": "dft", "run_in": "HSE06+D3", "by_quantity": ["bulk modulus, elastic constant C₁₁, elastic constant C₁₂, elastic constant C₁₃, elastic constant C₃₃, elastic constant C₄₄, elastic constant C₆₆, isotropic Poisson's ratio, isotropic shear modulus, isotropic Young's modulus: HSE06+D3; near a switch in D3"], "in_general": "The crystal is relaxed in HSE06, with D3 dispersion if its ground state is in HSE06+D3 or has layers, chains or molecules, and strained slightly along each independent direction, in its magnetic order. Each cell's atoms are relaxed on a coarse k-mesh, and r²SCAN's change of stress on a fine one corrects for that, except in magnetic, correlated or nearly gapless insulators. The moduli are Hill's means at 0 K. The DFT code relaxes the crystal and each strained cell's atoms, and gives the stresses. Our own scripts combine them and fit the constants.", "caveats": ["Real crystals have a little extra Mn on the Sn sites. This is the ideal Mn₃Sn."]}, "caution": "Some of these results are doubtful; see the notes after them.", "values": {"bulk_modulus_in_HSE06+D3_in_GPa": "74 (near a switch in D3)", "shear_modulus_in_HSE06+D3_in_GPa": "44 (near a switch in D3)", "Young's_modulus_in_HSE06+D3_in_GPa": "111 (near a switch in D3)"}, "structure": {"cell": {"a": 5.854, "c": 4.704}, "sites": [["Mn", "6h", 0.8365, 0.673, 0.25], ["Sn", "2c", "1/3", "2/3", 0.25]], "relaxed_in": "HSE06+D3", "starting_structure": "a measured one from the Crystallography Open Database"}, "notes_on_the_results": {"notes": ["The DFT code strained the relaxed crystal in HSE06+D3. Its largest moment is 4.30 μB. Its stresses are corrected for a coarse k-mesh by runs of r²SCAN+rVV10. r²SCAN+rVV10 has next to no gap there, so a second coarse mesh checks that correction. HSE06 is poor for d metals. In a magnetic alloy or element, HSE06+D3 has several states of the d orbitals, and one of lower symmetry may lie below this one. In our tests in HSE06 one did in four of eight such metals, by 0.04 to 0.21 eV per atom.", "Elastic constants in GPa (atoms relaxed under strains of about 2%, x along a and y in the plane of a and b, averaged over magnetic domains): C₁₁ = 131, C₁₂ = 39.2, C₁₃ = 47.5, C₃₃ = 132, C₄₄ = 45.1.", "A polycrystal, by Hill's mean: bulk modulus 73.6 GPa, shear modulus 44.5 GPa, Young's modulus 111 GPa, Poisson's ratio 0.25.", "With 30 k-points on the coarse mesh in place of 18, the bulk and shear moduli are 72.0 and 46.1 GPa, and single strains' stiffnesses move by up to 17%.", "Held at HSE06+D3's lattice and not its own, and with its atoms relaxed, r²SCAN+rVV10 gives a bulk modulus of 57.2 GPa and a shear modulus of 37.4 GPa."], "on_the_method": {"caveats": ["The DFT code strained the relaxed crystal in HSE06+D3. Its largest moment is 4.30 μB. Its stresses are corrected for a coarse k-mesh by runs of r²SCAN+rVV10.", "With 30 k-points on the coarse mesh in place of 18, the bulk and shear moduli are 72.0 and 46.1 GPa, and single strains' stiffnesses move by up to 17%.", "r²SCAN+rVV10 has next to no gap there, so a second coarse mesh checks that correction. HSE06 is poor for d metals. In a magnetic alloy or element, HSE06+D3 has several states of the d orbitals, and one of lower symmetry may lie below this one. In our tests in HSE06 one did in four of eight such metals, by 0.04 to 0.21 eV per atom.", "D3's coefficients change steeply with this crystal's size, which may have given it a false cell, energy, modulus or magnetic order."]}}, "run_times": {"this_calculation": ["r²SCAN+rVV10 relaxation in a fixed cell for the elastic constants, 7 runs (16 atoms, 720 k-points, spin-polarised, 4 steps): 4.5 to 11 min each on 16 vCPUs, summing to 47 min.", "HSE06+D3 relaxation in a fixed cell for the elastic constants, 7 runs (16 atoms, 18 k-points, spin-polarised): from 6.5 min to 14 min (both of those: 4 steps) on 16 vCPUs, summing to 63 min.", "r²SCAN+rVV10 single point for the elastic constants, 13 runs (16 atoms, spin-polarised): from 52 s to 78 s (both of those: 18 k-points) on 4 vCPUs (AMD EPYC), summing to 13 min.", "r²SCAN+rVV10 single point for the elastic constants, 7 runs (16 atoms, 720 k-points, spin-polarised): 47 s to 7.2 min each on 16 vCPUs, summing to 19 min.", "HSE06+D3 single point for the elastic constants, 6 runs (16 atoms, 30 k-points, spin-polarised): 3.8 to 7.0 min each on 16 vCPUs, summing to 32 min.", "Together these used 44 vCPU-hours."]}}